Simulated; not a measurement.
{"formula": "Sr3P4", "space_group": "Fdd2", "property": "lattice thermal conductivity", "of": {"temperature_K": 300}, "method": {"name": "the phonons' Boltzmann equation with three-phonon, four-phonon and isotope scattering, and wave-like tunnelling between branches, on forces from r²SCAN+rVV10", "program": "The DFT code, phono3py 4.13 and FourPhonon 1.3, with our own scripts for the force constants", "known_error": "In our test of r²SCAN near 300 K on 44 crystals that are bonded in three dimensions, it lay typically 13% above single crystals' measured values and 50% above polycrystals', and one in ten was off by a factor of 2."}, "notes": ["The conductivity is a mean over directions, for the perfect lattice as it is at 0 K, whether or not that survives to this temperature.", "The force constants were fitted to the forces in 100 randomly displaced supercells, with Born charges found by perturbation theory with r²SCAN.", "The strongest bonds set the cubic forces' share, which says little of a loosely held atom.", "The carriers' medians are weighted by the heat that each mode carries, and that of the free path needn't be the product of the other two. These medians follow whichever modes still carry the heat, so more scattering can raise them.", "Branches are counted from the lowest at each wavevector.", "The phonons' mesh has 540 wavevectors, and a listed mode's share of the heat is that of all its equivalent wavevectors together. The modes nearest Γ also stand for the longer waves that the mesh misses, so their shares, and those of the lowest frequencies, depend on the mesh.", "Tunnelling between branches is in the conductivity, and is left out of the shares of the heat and of the medians.", "The grains' walls are taken to scatter every phonon. The values by axis within one grain have the bulk crystal's tunnelling.", "An element's sites are numbered in the order in which the structure lists them.", "Wavevectors q are in the reciprocal axes of the conventional cell."], "caution": "The crystal's structure or ground state is in some doubt; see the notes after the results.", "structure": {"cell": {"a": 14.26, "b": 17.33, "c": 5.833}, "sites": [["Sr", "8a", 0, 0, 0], ["Sr", "16b", 0.0022, 0.1684, 0.5048], ["P", "16b", 0.0808, 0.4988, 1.002], ["P", "16b", 0.0915, 0.1726, 0.9948]], "relaxed_in": "r²SCAN+rVV10", "starting_structure": "a measured one from the Crystallography Open Database"}, "values": {"conductivity_W_per_m_K": 2.7, "conductivity_by_axis_W_per_m_K": {"a": 2.8, "b": 2.3, "c": 3.0}, "isotopically_pure_conductivity_W_per_m_K": 2.7, "conductivity_in_100_nm_grains_W_per_m_K": 1.7, "conductivity_by_axis_within_one_100_nm_grain_W_per_m_K": {"a": 1.7, "b": 1.4, "c": 1.9}, "frequency_below_which_heat_is_carried_in_100_nm_grains_cm-1": {"50%": 53, "90%": 114}, "percent_of_heat_by_the_lowest_three_branches_in_100_nm_grains": 72, "lattice_thermal_diffusivity_mm2_per_s": 1.8, "isochoric_heat_capacity_MJ_per_m3_K": 1.49, "heat_carriers": {"median_free_path_nm": 46, "median_speed_km_per_s": 2.7, "median_lifetime_ps": 16, "percent_of_heat_capacity_that_carries_half_the_heat": 0.56}, "frequency_below_which_heat_is_carried_cm-1": {"50%": 45, "90%": 94}, "percent_of_heat_by_frequency_cm-1": {"0 to 20": 11, "20 to 40": 33, "40 to 60": 29, "60 to 80": 12, "80 to 100": 6, "100 to 120": 4, "120 to 140": 2, "over 140": 3}, "percent_of_heat_by_branch": {"1": 26, "2": 26, "3": 29, "4": 3, "5": 2, "6": 2, "7 to 42": 11}, "modes_that_carry_the_most_heat": [{"branch": 3, "at": "q = (1/5, 0, 0)", "equivalent_wavevectors": 2, "frequency_cm-1": 23, "speed_km_per_s": 4.8, "lifetime_ps": 83, "percent_of_heat": 4.2}, {"branch": 3, "at": "q = (0, 1/3, 1/9)", "equivalent_wavevectors": 4, "frequency_cm-1": 45, "speed_km_per_s": 4.8, "lifetime_ps": 30, "percent_of_heat": 3.7}, {"branch": 3, "at": "q = (1/5, 1/3, 1/9)", "equivalent_wavevectors": 8, "frequency_cm-1": 50, "speed_km_per_s": 4.6, "lifetime_ps": 18, "percent_of_heat": 3.6}, {"branch": 2, "at": "q = (0, 0, 1/9)", "equivalent_wavevectors": 2, "frequency_cm-1": 19, "speed_km_per_s": 2.9, "lifetime_ps": 110, "percent_of_heat": 3.0}, {"branch": 1, "at": "q = (0, 1/3, 0)", "equivalent_wavevectors": 2, "frequency_cm-1": 19, "speed_km_per_s": 2.9, "lifetime_ps": 110, "percent_of_heat": 3.0}, {"branch": 3, "at": "q = (0, 0, 1/9)", "equivalent_wavevectors": 2, "frequency_cm-1": 32, "speed_km_per_s": 5.0, "lifetime_ps": 27, "percent_of_heat": 2.2}, {"branch": 3, "at": "q = (1/5, 0, 1/9)", "equivalent_wavevectors": 4, "frequency_cm-1": 39, "speed_km_per_s": 4.7, "lifetime_ps": 19, "percent_of_heat": 2.2}, {"branch": 1, "at": "q = (1/5, 0, 0)", "equivalent_wavevectors": 2, "frequency_cm-1": 13, "speed_km_per_s": 2.8, "lifetime_ps": 120, "percent_of_heat": 1.9}], "heat_capacity_weighted_anharmonic_linewidth_percent_of_frequency": 2.3, "cubic_forces_at_classical_thermal_displacements_percent_of_harmonic": 21, "four_phonon_percent_of_heat_carrying_phonons_scattering": 6, "tunnelling_percent_of_conductivity": 6}, "ground_state": {"method": "r²SCAN+rVV10", "program": "dft", "energy_above_hull_meV_per_atom": 0, "magnetic_order": "none"}, "notes_on_the_results": {"notes": ["The conductivity would be 6% higher without four-phonon scattering, and 3% higher in the relaxation-time approximation.", "Our own correction for the longest sound waves, which phono3py's mesh samples poorly, gives 15% of the conductivity.", "Tunnelling isn't calculated again for the mean values without four-phonon scattering, with one isotope of each element and in grains, but is held at 0.15 W/(m K).", "By the fitted force constants, the lowest optical mode at Γ is 78 cm⁻¹, moving the atoms mostly along c, with 80% of its kinetic energy on Sr (70% on Sr2) and 20% on P (12% on P2); and the lowest mode of the waves that double the cell, at the zone-boundary point q = (0, 1, 0), is 52 cm⁻¹, with 68% of its kinetic energy on Sr (46% on Sr2 and 21% on Sr1) and 32% on P (17% on P1 and 15% on P2).", "A separate calculation of its harmonic spectrum, by frozen waves, found no imaginary mode at its own wavevectors.", "The remaining notes are on the crystal's structure and ground state.", "At its size, the gap in r²SCAN+rVV10 is typically 20 to 40% too narrow, by our tests, and can be under half the real one."]}, "run_times": {"this_property": ["Drawing of randomly displaced supercells: 1 s on 4 vCPUs (AMD EPYC).", "r²SCAN+rVV10 single point, 104 runs: from 8 s (42 atoms, 6 k-points) to 29 s (70 atoms, 9 k-points) on 16 vCPUs (AMD EPYC), summing to 28 min.", "r²SCAN DFPT permittivity and Born charges with their ground state (14 atoms, 81 k-points, further k-points of its own for the field's response): 36 s on 16 vCPUs (AMD EPYC).", "phono3py and FourPhonon, phonon Boltzmann transport with three-phonon scattering and randomly sampled four-phonon processes, after a fit of force constants to given forces (14 atoms, 540 three-phonon q-points): 4.5 min on 16 vCPUs (Intel Xeon).", "Together these used 8.7 vCPU-hours."]}}